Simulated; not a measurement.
{"formula": "PdGeTe3", "space_group": "C2/m", "property": "Bader charges", "method": {"name": "r²SCAN+rVV10, with Bader's analysis of the density", "program": "our DFT code", "known_error": "In our tests on over 100 crystals, our DFT code's and VASP's mean charges of an element differed by 0.01 e in the median, and by about 0.3 e at most, in perchlorates, where our DFT code's match a calculation with all the electrons."}, "notes": ["Sites are numbered by element in the order of the structure's list, and are given only where an element's atoms differ by 0.05 e or more.", "A Bader charge is not an oxidation state: in a salt it's usually smaller, and in an alloy it also counts how the atoms share the space.", "Our own script averages the atoms' charges, and gives any maximum of the density on a bond between two like atoms of a non-metal or metalloid to those atoms.", "The values leave out spin–orbit coupling.", "The remaining notes are on the crystal's structure and ground state.", "Without spin–orbit coupling, a narrow gap in r²SCAN+rVV10 of a compound of Sb, Te, Hg or Tl can be too wide as well as too narrow."], "caution": "The crystal's structure or ground state is in some doubt; see the notes after the results.", "structure": {"cell": {"a": 15.896, "b": 3.938, "c": 9.96, "beta": 104.41}, "sites": [["Pd", "4i", 0.1203, 0, 0.4692], ["Ge", "4i", 0.4112, 0, 0.1941], ["Te", "4i", 0.1322, 0, 0.979], ["Te", "4i", 0.3097, 0, 0.3638], ["Te", "4i", 0.4207, 0, 0.7083]], "relaxed_in": "r²SCAN+rVV10", "starting_structure": "a calculated one from the Alexandria database"}, "values": {"mean_charges_e": {"Pd": -0.14, "Ge": 0.41, "Te": -0.09}, "charges_of_unlike_sites_e": {"Te1": -0.23, "Te2": -0.02, "Te3": -0.02}, "mean_basin_volumes_Å3": {"Pd": 22.9, "Ge": 20.2, "Te": 36.0}}, "ground_state": {"method": "r²SCAN+rVV10", "program": "our DFT code", "energy_above_hull_meV_per_atom": 82, "magnetic_order": "none"}, "notes_on_the_results": {"notes": ["The remaining notes are on the crystal's structure and ground state.", "The crystal's relaxation moved far from the starting structure."]}, "run_times": {"this_property": ["Our DFT code, r²SCAN+rVV10 single point with Bader charges (10 atoms, 120 k-points): 43 s on 4 vCPUs (AMD EPYC)."]}}